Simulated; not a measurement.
{"formula": "YTi2Rh4Al", "space_group": "R-3m", "property": "relaxed structure and formation energy", "method": {"name": "r²SCAN", "program": "dft", "known_error": "On alloys and other crystals with few anions or none in our tests, it missed measured formation enthalpies by 0.05 eV per atom and volumes by 1.5% on average. Its competing phases and elements may have used any of our builds. Put on one zero, their energies agreed within 0.13 meV per atom in nine of ten, but about one magnetic run in fifty ended in another state."}, "notes": ["A learned potential took the relaxation's first steps, and DFT finished it. No distortion of lower symmetry was looked for, except any that an order of spins or orbitals brings, so the crystal may be unstable against one.", "The hull is built from a list of measured and predicted phases of these elements, in the same method. Most of those were relaxed by a learned potential and then loosely by DFT, which in a few left the potential's cell as it was.", "In our tests the cohesive energies of 22 transition metals missed by 0.4 eV per atom on average, and a compound carries its elements' errors in proportion.", "The states at the Fermi level are averaged over about 0.1 eV.", "A label such as Rh1 counts that element's sites, in the structure's order.", "The formation energy is relative to hcp Y (ferromagnetic in r²SCAN, unlike the real metal; the moments lower that metal by about 40 meV per Y atom), ω-Ti (lower in r²SCAN than its usual form), fcc Rh and fcc Al.", "Our list of phases has no other structure of this formula, so none was compared."], "values": {"formation_energy_eV_per_atom": -0.869, "energy_above_hull_meV_per_atom": 92, "cohesive_energy_eV_per_atom": 5.72, "band_gap_eV": 0.0, "states_at_fermi_level_per_eV_per_atom": 1.08, "unenhanced_sommerfeld_coefficient_mJ_per_K2_per_mol_of_atoms": 2.54, "density_g_per_cm3": 8.07, "volume_Å3_per_atom": 16.04, "magnetic_order": "none", "dimensions_of_bonding": 3, "is_polar": false, "nearest_neighbours_Å": {"Rh–Al": 2.49, "Ti–Rh": 2.61, "Y–Rh": 2.89}, "neighbours": {"Y": "8 Rh (6 at 2.89 and 2 at 3.10 Å) and 6 Ti at 3.33 Å", "Ti": "7 Rh (4 at 2.61 and 3 at 2.65 Å), 3 Al at 3.05 Å and 3 Y at 3.33 Å", "Rh1": "4 Ti (1 at 2.61 and 3 at 2.65 Å), 3 Al at 2.64 Å, 6 Rh (3 at 2.99 and 3 at 3.03 Å) and 1 Y at 3.10 Å", "Rh2": "1 Al at 2.49 Å, 3 Ti at 2.61 Å, 3 Y at 2.89 Å and 3 Rh at 2.99 Å", "Al": "8 Rh (2 at 2.49 and 6 at 2.64 Å) and 6 Ti at 3.05 Å"}, "lowest_mixture_of_other_formulas": [{"formula": "Rh2TiAl", "space_group": "I4/mmm", "share_of_atoms": 0.5, "formation_energy_eV_per_atom": -1.077, "structure_is_from": "OQMD"}, {"formula": "YRh", "space_group": "Pm-3m", "share_of_atoms": 0.25, "formation_energy_eV_per_atom": -0.874, "structure_is_from": "the Materials Project"}, {"formula": "TiRh", "space_group": "Cmcm", "share_of_atoms": 0.25, "formation_energy_eV_per_atom": -0.814, "structure_is_by_analogy": true}], "energy_above_that_mixture_meV_per_atom": 92}, "structure": {"cell": {"a": 4.327, "c": 23.733}, "sites": [["Y", "3a", 0, 0, 0], ["Ti", "6c", 0, 0, 0.2405], ["Rh", "6c", 0, 0, 0.1305], ["Rh", "6c", 0, 0, 0.3949], ["Al", "3b", 0, 0, 0.5]], "relaxed_in": "r²SCAN", "before_relaxation": {"source": "a calculated one from the Alexandria database", "space_group": "R-3m", "cell": {"a": 4.36, "c": 23.823}, "sites": [["Y", "3a", 0, 0, 0], ["Ti", "6c", 0, 0, 0.2408], ["Rh", "6c", 0, 0, 0.1302], ["Rh", "6c", 0, 0, 0.3946], ["Al", "3b", 0, 0, 0.5]]}}, "notes_on_the_results": {"notes": ["No lower state came from starting with parallel or opposed spins. The first, coarse run had moments, which died in the relaxation."]}, "run_times": {"relaxation_and_ground_state": ["The learned potential PET-MAD, first guess at the structure, which DFT may not use (8 atoms): 9 s on 4 vCPUs (AMD EPYC).", "r²SCAN single point, 17 runs: from 6 s (8 atoms, 81 k-points, spin-polarised) to 35 s (16 atoms, 128 k-points, spin-polarised, light settings) on 4 vCPUs, summing to 4.3 min.", "r²SCAN single point, 2 runs (16 atoms, 128 k-points, spin-polarised, light settings): 10 to 13 s each on 16 vCPUs (AMD EPYC).", "r²SCAN relaxation, 2 runs (8 atoms, 338 k-points, spin-polarised, 6 steps): 12 to 13 s each on 16 vCPUs (AMD EPYC).", "r²SCAN single point with band energies (8 atoms, 392 k-points, bands at 180 k-points): 7 s on 16 vCPUs (AMD EPYC).", "Together these used 33 vCPU-minutes."]}}